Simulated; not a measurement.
{"formula": "TaNbBeB", "space_group": "Amm2", "property": "Bader charges", "method": {"name": "r²SCAN, with Bader's analysis of the density", "program": "our DFT code", "known_error": "In our tests on over 100 crystals, our DFT code's and VASP's mean charges of an element differed by 0.01 e in the median, and by about 0.3 e at most, in perchlorates, where our DFT code's match a calculation with all the electrons."}, "notes": ["A Bader charge is not an oxidation state: in a salt it's usually smaller, and in an alloy it also counts how the atoms share the space.", "Our own script averages the atoms' charges, and gives any maximum of the density on a bond between two like atoms of a non-metal or metalloid to those atoms.", "Electrons between the atoms, as in an electride, count as an atom's unless the density has a maximum there.", "The values leave out spin–orbit coupling."], "structure": {"cell": {"a": 3.266, "b": 3.325, "c": 8.925}, "sites": [["Ta", "2a", 0, 0, 0], ["Nb", "2b", 0.5, 0, 0.2921], ["Be", "2a", 0, 0, 0.7071], ["B", "2b", 0.5, 0, 0.5792]], "relaxed_in": "r²SCAN", "starting_structure": "a calculated one from the Alexandria database"}, "values": {"mean_charges_e": {"Ta": 0.92, "Nb": 0.75, "Be": 0.63, "B": -2.31}, "mean_basin_volumes_Å3": {"Ta": 14.7, "Nb": 14.6, "Be": 5.0, "B": 14.1}}, "ground_state": {"method": "r²SCAN", "program": "our DFT code", "energy_above_hull_meV_per_atom": 0, "magnetic_order": "none"}, "run_times": {"this_property": ["Our DFT code, r²SCAN single point with Bader charges (4 atoms, 4,500 k-points): 44 s on 4 vCPUs (Intel Xeon)."]}}